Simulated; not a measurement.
{"formula": "BaZrO3", "space_group": "Pm-3m", "property": "barrier to an ion's migration", "of": {"ion": "O", "charge": -2, "mechanism": "vacancy", "path": "the easiest"}, "method": {"name": "HSE06 in a supercell, on paths from nudged elastic bands in the learned potential PET-MAD", "program": "The DFT code, with UPET 0.3.1 and ASE 3.30 for the paths", "known_error": "In our tests on 21 barriers of charged defects in insulators, nearly all of them vacancies, HSE06 missed the measured one by 0.16 eV on average and was too low in 17, where r²SCAN missed by 0.13 eV."}, "notes": ["The barrier is the least energy, above the lowest form of one isolated vacancy, at which the hops that were found join into an endless path. The energy to make the vacancy, its binding to other defects, and zero-point motion are left out.", "The supercell has 80 atoms and repeats every 11.9 Å, with the crystal's lattice held. The vacancy is made by removing O²⁻, against a uniform background charge, so no polaron goes with it. The lattice is r²SCAN's, and HSE06's own could give another barrier. The potential has no notion of charge, so its own energies may be those of another charge.", "The potential's own values come from structures that the learned potential PET-MAD relaxed and DFT didn't. The potential was trained on r²SCAN, and has no notion of charge.", "HSE06 samples the supercell's whole zone with one special k-point.", "Within one search, any second potential only recalculates the energies, with no atom moved, and its figures aren't given here.", "The search follows a limited number of forms and hops, and can miss a lower path.", "Fixed settings of the search for hops, unless a run says otherwise: BFGS relaxes the defect's forms to 0.015 eV/Å or for 150 steps, whichever comes first. A band starts with 5 to 9 images between its ends, and has springs of 1 eV/Å² and the improved tangent. FIRE moves it to 0.3 eV/Å or for 25 steps, and then, with its top image climbing and looser limits for the others, to 0.04 eV/Å or for 80 steps. A band that passes a resting place is split there. A top image that hasn't settled is then moved on its own, by BFGS. A hop is given up if its ends relax to other places, if over 0.12 eV/Å is left on its top image, or if an atom jumps over 2.2 Å between images. In a larger cell BFGS relaxes each form and saddle to 0.01 eV/Å or for 110 steps, with a saddle kept from moving along its band. Any band still running 120 minutes into the search is stopped, and so is any relaxation at 180 minutes.", "Fixed settings of DFT's correction of a hop: it takes up to 10 quasi-Newton steps, which start from the potential's force constants and move no atom over 0.2 Å. They end once the next is predicted to change the energy by under 0.02 eV, or 0.06 after the last that is allowed, and that change is added. A saddle whose first forces reach 0.15 eV/Å (rms) is also tested by a step off it, if any step is left. HSE06 takes its own such steps after the semilocal functional's, from that one's geometry and force constants wherever it has settled the cell.", "The remaining notes are on the crystal's structure and ground state.", "The gap in r²SCAN is typically 20 to 30% too narrow, by our tests."], "caution": "Some of these results are doubtful; see the notes after them.", "structure": {"cell": {"a": 4.205}, "sites": [["Ba", "1a", 0, 0, 0], ["Zr", "1b", 0.5, 0.5, 0.5], ["O", "3c", 0, 0.5, 0.5]], "relaxed_in": "r²SCAN", "starting_structure": "a measured one from the Crystallography Open Database"}, "values": {"barrier_eV": 0.67, "path_crosses_the_crystal": "in all three directions", "hops_calculated_in_DFT": [{"between": "two O sites", "length_Å": 2.97, "direction": "along ⟨110⟩", "saddle_above_the_lowest_form_eV": 0.67}, {"between": "two O sites", "length_Å": 4.2, "direction": "along ⟨100⟩", "saddle_above_the_lowest_form_eV": 2.85}], "neighbours_of_the_moving_ion": {"at_the_limiting_saddle": "1 Zr at 1.94 Å and 2 Ba at 2.52 Å", "nearest_other_atom_there": "O at 2.86 Å", "nearest_Zr_there_had_they_not_moved": "1.78 Å", "nearest_Zr_when_it_is_on_its_lattice_site": "2 at 2.10 Å"}, "by_the_learned_potential_alone": {"barrier_without_size_correction_eV": null, "energies_along_the_limiting_hop_without_size_correction_eV": [0.0, 0.2, 0.7, 0.93, 0.71, 0.21, 0.0], "limiting_hop_bows_by_Å": 0.2}}, "ground_state": {"method": "r²SCAN", "program": "dft", "energy_above_hull_meV_per_atom": 0, "magnetic_order": "none"}, "notes_on_the_results": {"notes": ["The barrier isn't corrected for the strain between the defect and its periodic copies, which is often worth 0.1 eV. The potential's correction, from a cell of 320 atoms (16.8 Å), wasn't applied, since the potential is too far from HSE06 here. By a sum over point charges, the charge's interaction with its copies makes the barrier too high by about 0.4 eV divided by the static permittivity, which wasn't calculated.", "For comparison, r²SCAN by the DFT code puts the limiting saddle 0.75 eV above the same form of the vacancy, in the same supercell, where HSE06 has 0.67.", "On the vacancy and the saddle as r²SCAN had relaxed them, HSE06 found forces of 0.04 and 0.06 eV/Å (rms), so small that the gain from relaxing was only estimated.", "The potential's own barrier has no value, since the top of a hop that may decide the barrier changes from 5.60 to 0.27 eV between supercells of 80 and 320 atoms. Taken as they stand, its energies give 0.93 eV in this supercell."]}, "run_times": {"this_property": ["HSE06 single point, 4 runs: from 4 s (5 atoms, 54 k-points) to 58 s (79 atoms, 1 k-point, charged cell) on 16 vCPUs (AMD EPYC), summing to 2.9 min.", "r²SCAN single point, 7 runs: from 6 s (5 atoms, 54 k-points) to 51 s (79 atoms, 1 k-point, charged cell) on 4 vCPUs, summing to 2.9 min.", "The learned potential PET-MAD, relaxations and nudged elastic bands for a vacancy's hops (79 atoms, at least 3 paths, minima and saddles relaxed again with 319 atoms): 5.2 min on 16 vCPUs (Intel Xeon).", "The learned potential PET-MAD, finite-difference Hessian to precondition DFT's steps, 3 runs (79 atoms): 67 to 71 s each on 4 vCPUs (Intel Xeon), summing to 3.4 min.", "Together these used 2.6 vCPU-hours."]}}